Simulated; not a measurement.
{"material": "amorphous ScYO₃ on 4H-SiC", "family": "amorphous insulators on GaN and silicon carbide", "design": {"channel": "4H-SiC", "host": "Y", "guest": "Sc", "share": 0.5, "nitrogen": 0}, "what": "one cell of amorphous ScYO₃", "formula": "Sc20Y20O60", "method": "Quenched from the melt with the learned potential PET-MAD, which also gave the vibrations, and relaxed with its cell in r²SCAN (our DFT code). The gap with vibrations is from one snapshot, so its difference from the gap at rest is noisy. A gap is at Γ. It passes over one filled level for every 20 anions, and up to as many empty ones that are spread over fewer than ten atoms. The optical permittivity is from r²SCAN in VASP.", "check_against_measurements": {"summary": "Barriers for holes were compared with 18 photoemission values from three groups, mostly of simple oxides on GaN. A change of insulator within one group's values was 0.63 eV off, against 1.03 eV for predicting no change, but among the metal oxides alone it was hardly better than predicting no change. Barriers for electrons failed the same check (1.6 eV off, no better than no change), and oxynitrides, the interface's own dipole and the other properties are unchecked.", "properties": {"barrier for holes": {"bar": "missed, with an error in a change of 0.63 eV, where 0.5 was allowed and predicting no change gives 1.03", "least_change_taken_as_resolved": "0.65 eV"}}, "failed": {"barrier for electrons": "an error in a change of 1.63 eV, against a bar of 0.50 and 1.60 for predicting no change"}}, "known_limit": "Against 12 measured cases on GaN and SiC, ten of this method's conduction edges were within about 0.8 eV, as often high as low. MgO's was about 3 eV too low, and that of an oxide of Al and Ti 1.5 eV too high. So a change in the barrier for electrons between insulators was no better than predicting none.", "caveats": ["By our own rule, a cell is partly crystallised if its cations' strongest Bragg peak is over half a perfect crystal's. Glassy ones have 0.15 to 0.4 of it, and some lie between.", "The hybrid's gaps of these glasses can miss those of real films by about 2 eV either way. Silica's is 9.9 eV against a measured 8.9 (Afanas'ev and Stesmans, 2000), and MgO's barriers on GaN are 2.3 eV for holes and 0.1 for electrons, against a measured 1.2 and 2.8 (Supardan and colleagues, 2019)."], "quench_ps": 14.1, "partly_crystallised": false, "density_g_cm3": 4.455, "optical_permittivity_zz": 3.994, "gap_ev": {"r2scan": 4.431, "hse06": 5.489, "dielectric_dependent_pbe0": 6.238, "dielectric_dependent_pbe0_with_vibrations": 6.09}, "cations": {"Sc": {"anions_around": 5.65, "median_bond_angstrom": 2.092}, "Y": {"anions_around": 6.45, "median_bond_angstrom": 2.298}}, "largest_force_left_ev_angstrom": 0.032, "structure_from_learned_potential": {"lattice_angstrom": [[11.14, 0.0, 0.0], [0.0, 11.14, 0.0], [0.0, 0.0, 11.14]], "sites_fractional": [["O", 0.0543, 0.4956, 0.6041], ["Y", 0.5409, 0.0572, 0.6393], ["O", 0.5432, 0.0241, 0.3358], ["O", 0.1229, 0.9437, 0.0812], ["Sc", 0.7891, 0.9396, 0.999], ["Y", 0.7077, 0.1047, 0.2481], ["O", 0.4552, 0.58, 0.6453], ["Y", 0.348, 0.5705, 0.2545], ["O", 0.2967, 0.5149, 0.4516], ["O", 0.508, 0.3795, 0.9349], ["Sc", 0.0175, 0.0519, 0.7538], ["O", 0.7657, 0.1852, 0.4188], ["Y", 0.85, 0.5755, 0.5885], ["O", 0.9631, 0.189, 0.86], ["O", 0.2127, 0.9625, 0.5941], ["Sc", 0.2162, 0.8363, 0.2257], ["Sc", 0.806, 0.2468, 0.7775], ["Sc", 0.0323, 0.0388, 0.2239], ["O", 0.6879, 0.5613, 0.7667], ["Sc", 0.8915, 0.419, 0.2807], ["O", 0.8325, 0.3784, 0.6492], ["O", 0.7753, 0.4619, 0.4254], ["Y", 0.5112, 0.1788, 0.9493], ["Sc", 0.2951, 0.7005, 0.9653], ["O", 0.758, 0.3155, 0.9376], ["O", 0.9191, 0.6874, 0.731], ["O", 0.6594, 0.0514, 0.921], ["O", 0.6923, 0.8087, 0.8611], ["O", 0.4844, 0.689, 0.3874], ["Y", 0.5527, 0.4228, 0.7378], ["Y", 0.0982, 0.8277, 0.4988], ["O", 0.8818, 0.7941, 0.0667], ["Sc", 0.3285, 0.3969, 0.941], ["O", 0.9756, 0.6736, 0.4486], ["O", 0.1211, 0.1742, 0.1327], ["O", 0.7973, 0.9395, 0.3506], ["O", 0.1739, 0.2283, 0.6111], ["O", 0.9019, 0.1519, 0.6398], ["O", 0.5533, 0.203, 0.1446], ["Y", 0.8033, 0.6359, 0.9113], ["Sc", 0.0412, 0.8173, 0.9783], ["Sc", 0.7114, 0.3123, 0.5243], ["Sc", 0.295, 0.1726, 0.739], ["O", 0.708, 0.7233, 0.5756], ["O", 0.393, 0.1513, 0.5669], ["O", 0.2143, 0.7231, 0.6282], ["Y", 0.9166, 0.2434, 0.041], ["O", 0.2739, 0.9962, 0.291], ["Sc", 0.2863, 0.8766, 0.7319], ["Y", 0.2254, 0.0985, 0.4568], ["O", 0.1583, 0.7139, 0.0928], ["O", 0.4631, 0.8483, 0.601], ["O", 0.5557, 0.4006, 0.5127], ["O", 0.1853, 0.0372, 0.8252], ["O", 0.0525, 0.872, 0.3006], ["O", 0.6367, 0.2351, 0.6917], ["O", 0.6447, 0.885, 0.1065], ["Y", 0.5956, 0.7012, 0.1626], ["Sc", 0.362, 0.6816, 0.5229], ["O", 0.7868, 0.3041, 0.1915], ["O", 0.7048, 0.7008, 0.3236], ["O", 0.4156, 0.7826, 0.8522], ["Sc", 0.6104, 0.5529, 0.4027], ["O", 0.0389, 0.3772, 0.3816], ["O", 0.4333, 0.0429, 0.8005], ["Y", 0.8175, 0.8536, 0.7025], ["O", 0.2362, 0.7288, 0.3731], ["Sc", 0.053, 0.5592, 0.1042], ["Y", 0.3648, 0.3476, 0.5246], ["O", 0.3059, 0.412, 0.1173], ["Y", 0.8849, 0.763, 0.276], ["O", 0.0286, 0.1042, 0.3989], ["O", 0.0176, 0.3838, 0.1269], ["O", 0.303, 0.2224, 0.9233], ["Y", 0.1058, 0.6122, 0.7617], ["O", 0.9264, 0.9315, 0.862], ["O", 0.251, 0.5479, 0.8885], ["Sc", 0.2202, 0.0797, 0.0045], ["O", 0.3925, 0.0355, 0.06], ["Y", 0.0078, 0.3056, 0.5617], ["O", 0.1738, 0.7869, 0.8547], ["O", 0.5447, 0.504, 0.2445], ["O", 0.9119, 0.5795, 0.2091], ["O", 0.678, 0.579, 0.0441], ["O", 0.1597, 0.5225, 0.2541], ["Y", 0.5192, 0.9107, 0.9573], ["Sc", 0.8662, 0.0449, 0.4889], ["Y", 0.5638, 0.716, 0.7216], ["Sc", 0.4169, 0.104, 0.2398], ["O", 0.9638, 0.9298, 0.6024], ["Sc", 0.1146, 0.5496, 0.4275], ["O", 0.998, 0.6067, 0.9383], ["O", 0.3996, 0.7214, 0.1202], ["O", 0.3063, 0.2473, 0.3383], ["O", 0.8714, 0.0629, 0.1245], ["Y", 0.6364, 0.3943, 0.0944], ["Sc", 0.1748, 0.3337, 0.2227], ["O", 0.7082, 0.9724, 0.5825], ["Y", 0.624, 0.8525, 0.4358], ["O", 0.3704, 0.3417, 0.7273]]}, "structure_after_r2scan": {"lattice_angstrom": [[10.984, 0.056, 0.276], [0.056, 11.655, 0.055], [0.276, 0.055, 10.598]], "sites_fractional": [["O", 0.0383, 0.4994, 0.6245], ["Y", 0.5696, 0.1219, 0.5812], ["O", 0.5331, 0.0245, 0.3648], ["O", 0.1442, 0.9421, 0.0696], ["Sc", 0.7978, 0.9438, 0.011], ["Y", 0.6988, 0.0875, 0.2543], ["O", 0.5162, 0.5681, 0.5819], ["Y", 0.3337, 0.5661, 0.2493], ["O", 0.3015, 0.5147, 0.4555], ["O", 0.5101, 0.3903, 0.9393], ["Sc", 0.0316, 0.0631, 0.7419], ["O", 0.7347, 0.1572, 0.4368], ["Y", 0.8407, 0.5801, 0.6087], ["O", 0.9656, 0.209, 0.8539], ["O", 0.2252, 0.9505, 0.5743], ["Sc", 0.2258, 0.8301, 0.2094], ["Sc", 0.7796, 0.1942, 0.807], ["Sc", 0.0382, 0.0271, 0.2194], ["O", 0.6962, 0.5634, 0.7825], ["Sc", 0.9168, 0.4413, 0.2884], ["O", 0.7943, 0.3736, 0.6548], ["O", 0.7705, 0.5013, 0.4246], ["Y", 0.5276, 0.1985, 0.9523], ["Sc", 0.3007, 0.7092, 0.9493], ["O", 0.7371, 0.2859, 0.971], ["O", 0.9195, 0.7006, 0.7574], ["O", 0.6933, 0.0564, 0.9032], ["O", 0.6875, 0.8047, 0.8793], ["O", 0.4729, 0.6891, 0.3502], ["Y", 0.5911, 0.4082, 0.7201], ["Y", 0.0974, 0.8311, 0.4913], ["O", 0.8852, 0.7945, 0.0572], ["Sc", 0.3372, 0.4061, 0.9023], ["O", 0.9698, 0.6762, 0.4552], ["O", 0.1184, 0.1703, 0.1246], ["O", 0.7961, 0.9343, 0.3552], ["O", 0.1435, 0.1922, 0.6384], ["O", 0.8834, 0.1444, 0.6491], ["O", 0.5541, 0.202, 0.1622], ["Y", 0.8124, 0.6328, 0.942], ["Sc", 0.052, 0.8388, 0.9647], ["Sc", 0.7627, 0.3246, 0.4651], ["Sc", 0.3069, 0.1832, 0.7297], ["O", 0.7166, 0.7381, 0.5937], ["O", 0.3795, 0.1709, 0.5487], ["O", 0.1926, 0.6908, 0.5917], ["Y", 0.9167, 0.2445, 0.0524], ["O", 0.2667, 0.9911, 0.2848], ["Sc", 0.3181, 0.9035, 0.7217], ["Y", 0.2121, 0.1046, 0.4566], ["O", 0.1474, 0.7087, 0.0746], ["O", 0.4506, 0.8094, 0.5966], ["O", 0.5832, 0.3267, 0.5246], ["O", 0.1996, 0.0425, 0.8221], ["O", 0.0516, 0.8624, 0.2886], ["O", 0.6077, 0.2221, 0.7537], ["O", 0.636, 0.9175, 0.1149], ["Y", 0.5801, 0.7371, 0.1609], ["Sc", 0.3649, 0.6774, 0.5104], ["O", 0.7852, 0.3281, 0.2358], ["O", 0.6948, 0.7172, 0.3218], ["O", 0.4278, 0.8003, 0.8519], ["Sc", 0.6038, 0.5693, 0.4027], ["O", 0.9531, 0.3387, 0.44], ["O", 0.4403, 0.0381, 0.7627], ["Y", 0.8172, 0.861, 0.7182], ["O", 0.2293, 0.7135, 0.3532], ["Sc", 0.0736, 0.5446, 0.0882], ["Y", 0.399, 0.3537, 0.4798], ["O", 0.2657, 0.4453, 0.0893], ["Y", 0.8877, 0.7517, 0.2774], ["O", 0.0245, 0.0842, 0.3931], ["O", 0.0175, 0.3772, 0.1319], ["O", 0.317, 0.2321, 0.9227], ["Y", 0.105, 0.6181, 0.766], ["O", 0.9373, 0.9495, 0.8678], ["O", 0.2823, 0.5675, 0.8558], ["Sc", 0.2347, 0.0859, 0.9986], ["O", 0.408, 0.0468, 0.0501], ["Y", 0.9904, 0.3157, 0.6374], ["O", 0.1824, 0.7937, 0.8333], ["O", 0.507, 0.4606, 0.2924], ["O", 0.9188, 0.5868, 0.1831], ["O", 0.6597, 0.5831, 0.0785], ["O", 0.1279, 0.4868, 0.2921], ["Y", 0.5354, 0.9369, 0.9239], ["Sc", 0.8637, 0.0416, 0.4932], ["Y", 0.5671, 0.6998, 0.7296], ["Sc", 0.4152, 0.0952, 0.2411], ["O", 0.9684, 0.936, 0.6063], ["Sc", 0.1213, 0.5688, 0.4611], ["O", 0.9941, 0.5432, 0.9269], ["O", 0.382, 0.7297, 0.1192], ["O", 0.3023, 0.2403, 0.3153], ["O", 0.8743, 0.0645, 0.1275], ["Y", 0.6301, 0.3961, 0.125], ["Sc", 0.1798, 0.3254, 0.2], ["O", 0.6961, 0.9728, 0.6011], ["Y", 0.623, 0.8574, 0.455], ["O", 0.3719, 0.3553, 0.7105]]}, "run_times": ["r²SCAN and HSE06 on the channel's crystal in our DFT code (8 atoms): 8 s on 16 vCPUs (Intel Xeon).", "melt, quench and vibrations of the glass with PET-MAD, 6 runs (100 atoms): 1,968 to 2,043 s each on 4 vCPUs (AMD EPYC).", "r²SCAN relaxation of the glass in our DFT code, 6 runs (100 atoms): 74 to 296 s each on 16 vCPUs (AMD EPYC).", "levels of the glass in our DFT code, once with HSE06 and twice with dielectric-dependent PBE0, 6 runs (100 atoms): 212 to 437 s each on 16 vCPUs (AMD EPYC, Intel Xeon).", "melt and quench of the insulator on the channel with PET-MAD, 10 runs (275 atoms): 1,069 to 1,766 s each on 16 vCPUs (AMD EPYC).", "r²SCAN relaxation of the stack in our DFT code, 10 runs (371 atoms): 182 to 312 s each on 16 vCPUs (AMD EPYC, Intel Xeon)."]}